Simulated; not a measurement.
{"formula": "La3FeBi", "space_group": "R3m", "property": "relaxed structure and formation energy", "method": {"name": "r²SCAN+rVV10", "program": "our DFT code"}, "notes": ["A learned potential took the relaxation's first steps, and DFT finished it. No distortion of lower symmetry was looked for, except any that an order of spins or orbitals brings, so the crystal may be unstable against one.", "The values with spin–orbit coupling rest on a further run, with no atom moved. All the others leave it out. In our tests on six compounds, our DFT code and VASP differed by 0.01 eV per atom on average in the coupling's effect on the formation energy.", "The hull is built from a list of measured and predicted phases of these elements, in the same method. Most of those were relaxed by a learned potential and then loosely by DFT, which in a few left the potential's cell as it was.", "In our tests the cohesive energies of 22 transition metals missed by 0.4 eV per atom on average, and a compound carries its elements' errors in proportion.", "Without spin–orbit coupling, which lowers free atoms of Tl, Pb, Bi and Po, the cohesive energy is too high.", "The states at the Fermi level are averaged over about 0.1 eV.", "The formation energy is relative to double hcp La, ferromagnetic bcc Fe and rhombohedral Bi.", "Our list of phases has no other structure of this formula, so none was compared.", "r²SCAN puts the magnetic metals Cr, Fe and Co too low in energy beside many of their compounds, so one that has been made can seem unstable, most of all where that element is among its competing phases. In our tests, the formation energies of CoSb, Co₂P, Zr₂Co, HfCo₂, FeGe, FeSi and Cr₃Si lay about 0.1 to 0.2 eV per atom above measured ones, but those of Pt's alloys with Cr or Fe (CrPt₃, FePt, FePt₃ and Fe₃Pt) lay about as far below."], "values": {"formation_energy_eV_per_atom": -0.424, "energy_above_hull_meV_per_atom": 134, "cohesive_energy_eV_per_atom": 4.46, "band_gap_eV": 0.0, "states_at_fermi_level_per_eV_per_atom": 0.79, "unenhanced_sommerfeld_coefficient_mJ_per_K2_per_mol_of_atoms": 1.86, "density_g_per_cm3": 7.88, "volume_Å3_per_atom": 28.74, "magnetic_order": "none", "formation_energy_with_spin_orbit_eV_per_atom": -0.407, "band_gap_with_spin_orbit_eV": 0.0, "states_at_fermi_level_with_spin_orbit_per_eV_per_atom": 0.8, "dimensions_of_bonding": 3, "is_polar": true, "nearest_neighbours_Å": {"La–Fe": 2.47, "La–Bi": 3.69}, "neighbours": {"La": "2 Fe at 2.47 and 2.78 Å (172° apart), 8 La (2 at 3.66 and 6 at 3.72 Å) and 4 Bi (2 at 3.69, 1 at 3.70 and 1 at 3.74 Å)", "Fe": "6 La (3 at 2.47 and 3 at 2.78 Å) [octahedron, uneven bonds, angles 84 to 95°]", "Bi": "12 La (6 at 3.69, 3 at 3.70 and 3 at 3.74 Å) [cuboctahedron]"}, "lowest_mixture_of_other_formulas": [{"formula": "La2Bi", "space_group": "I4/mmm", "share_of_atoms": 0.6, "formation_energy_eV_per_atom": -0.93, "structure_is_from": "the Materials Project"}, {"formula": "Fe", "share_of_atoms": 0.2}, {"formula": "La", "share_of_atoms": 0.2}], "energy_above_that_mixture_meV_per_atom": 134}, "structure": {"cell": {"a": 7.384, "c": 9.131}, "sites": [["La", "9b", 0.1653, 0.8347, 0], ["Fe", "3a", 0, 0, 0.1408], ["Bi", "3a", 0, 0, 0.6626]], "relaxed_in": "r²SCAN+rVV10", "before_relaxation": {"source": "a calculated one from the Open Quantum Materials Database", "space_group": "R3m", "cell": {"a": 7.453, "c": 9.191}, "sites": [["La", "9b", 0.166, 0.834, 0], ["Fe", "3a", 0, 0, 0.1446], ["Bi", "3a", 0, 0, 0.6633]]}}, "notes_on_the_results": {"notes": ["The relaxed crystal is itself among the listed phases, one from OQMD.", "No lower state came from starting with parallel or opposed spins."], "on_the_method": {"known_error": "On compounds with a large volume per atom in our tests, it missed measured formation enthalpies by 0.06 eV per atom and volumes by 1.7% on average. Its competing phases and elements may have used any of our builds. Put on one zero, their energies agreed within 0.13 meV per atom in nine of ten, but about one magnetic run in fifty ended in another state."}}, "run_times": {"relaxation_and_ground_state": ["The learned potential PET-OMat, first guess at the structure, which DFT may not use (5 atoms): 10 s on 4 vCPUs (AMD EPYC).", "Our DFT code, r²SCAN+rVV10 single point, 8 runs: from 14 s (5 atoms, 500 k-points, light settings) to 39 s (10 atoms, 5×5×5 k-mesh, spin-polarised, light settings) on 4 vCPUs, summing to 3.4 min.", "Our DFT code, r²SCAN+rVV10 single point (10 atoms, 200 k-points, spin-polarised, light settings): 29 s on 16 vCPUs (AMD EPYC).", "Our DFT code, r²SCAN+rVV10 relaxation (5 atoms, 256 k-points, 6 steps): 23 s on 4 vCPUs (Intel Xeon).", "Our DFT code, r²SCAN+rVV10 single point with band energies (5 atoms, 500 k-points, bands at 182 k-points): 15 s on 16 vCPUs (AMD EPYC).", "Our DFT code, r²SCAN+rVV10 single point with density of states (5 atoms, 128 k-points, 1,024-point k-mesh for the density of states): 18 s on 4 vCPUs (Intel Xeon).", "Our DFT code, r²SCAN+rVV10+SOC single point with density of states (5 atoms, 128 k-points, 1,024-point k-mesh for the density of states): 21 s on 16 vCPUs (AMD EPYC).", "Together these used 34 vCPU-minutes."]}}